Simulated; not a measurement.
{"formula": "SrTaF7", "space_group": "P2_1/m", "property": "point defect", "of": {"defect": "Ta vacancy"}, "method": {"name": "r²SCAN supercell at one k-point, searched from several starting structures in PBEsol, corrected for its size, and set against HSE06's band edges", "program": "VASP 6.6.1, with our DFT code for the band edges and the permittivity, and pydefect 0.10.1 for the correction", "known_error": "This sort of defect wasn't checked systematically, but donors' levels deeper than 0.1 eV were 0.4 eV from measured ones on average, and anion vacancies' 0.6 eV; formation energies were 0.5 eV off for Schottky and Frenkel pairs, nearly all in halides, and a like calculation of neutral oxygen vacancies was 0.8 eV off."}, "notes": ["Charges from +1 to −5 were calculated, in a supercell of 72 atoms whose images lie 9.9 Å apart. There, at one mean-value k-point, away from Γ, VASP relaxed 51 defect structures with PBEsol, and then, with r²SCAN, the best at each charge that the defect held. A relaxation stops, often at its first step in the second functional, once it is predicted to gain under 4 meV more in the first or 8 meV in the second, and that gain is counted. One that runs out of steps may have up to 50 meV left. The size correction (after Kumagai and Oba) uses a static permittivity of 7.7 to 8.6 by axis.", "The band edges are HSE06's, by our DFT code, 7.8 eV apart. Aligned by the mean electrostatic potential, HSE06's valence-band top lies 1.09 eV below r²SCAN's, and its conduction-band bottom 0.49 eV above r²SCAN's, whose gap is 6.26 eV with the supercell's settings. These values leave out spin–orbit coupling, which narrows the ground state's gap by 0.04 eV. Unless it is said below, a deep level stays put while those edges move, so its depth changes by that edge's shift.", "Only the nearest neighbours are listed, so longer bonds may be left out.", "The remaining notes are on the crystal's structure and ground state.", "The gap of a halide in r²SCAN is typically 25 to 35% too narrow, by our tests."], "caution": "Some of these results are doubtful; see the notes after them.", "values": {"stable_charges": null, "transition_levels": null, "formation_energy_with_fermi_level_at_valence_band_top_eV": null, "formation_energy_with_fermi_level_in_mid_gap_eV": null}, "structure": {"cell": {"a": 4.875, "b": 7.218, "c": 6.718, "beta": 94.29}, "sites": [["Sr", "2e", 0.031, 0.25, 0.3169], ["Ta", "2e", 0.4644, 0.25, 0.7817], ["F", "2e", 0.1671, 0.25, 0.9542], ["F", "2e", 0.5837, 0.25, 0.5053], ["F", "2e", 0.649, 0.25, 0.0514], ["F", "4f", 0.1923, 0.0758, 0.6412], ["F", "4f", 0.3239, 0.5264, 0.2155]], "relaxed_in": "r²SCAN", "starting_structure": "a calculated one from the Materials Project"}, "ground_state": {"method": "r²SCAN", "program": "our DFT code", "energy_above_hull_meV_per_atom": 0, "magnetic_order": "none"}, "notes_on_the_results": {"notes": ["The defect's levels aren't settled, since at a charge of −1 a run didn't finish or didn't settle, and at a charge of −3, −4 and −5 the whole cell rearranged. Started from the same rearrangement, the perfect supercell gains nothing that matters in PBEsol, so the rearrangement is the defect's own, and reaches too far for this cell.", "The study goes on without counting those runs of the defect, so none of the numbers below is settled. That leaves no calculated state at a charge of −4 and −5, though one there may be stable. It may lie far lower, so any formation energy below may be far too high, and any charge beyond those that were calculated is a guess. As the Fermi level rises through the gap, the defect's charge goes from +1 to −1, then −2, then −3. (+1/−1) lies 1.89 eV above the valence-band top and 5.96 eV below the conduction-band bottom. It takes more than one electron at once (negative U), and there the charge 0 lies 0.13 eV higher. (−1/−2) lies 3.39 eV above the valence-band top and 4.46 eV below the conduction-band bottom. (−2/−3) lies 3.63 eV above the valence-band top and 4.22 eV below the conduction-band bottom.", "At a charge of −3, one F atom nearby moves 1.8 Å, and then has 1 Ta at 2.09 Å, 4 F at 2.35 to 2.54 Å and 2 Sr at 2.62 to 2.79 Å, while 2 other F atoms move 1.3 to 1.8 Å, and two F have formed a bond of 1.46 Å. At a charge of −2, with one unpaired electron and 90% of the atoms' spin on three F, one F atom nearby moves 1.9 Å, and then has 1 Ta at 2.10 Å, 4 F at 2.36 to 2.54 Å and 2 Sr at 2.66 to 2.79 Å, while 2 other F atoms move 1.3 to 1.9 Å, and two F have formed a bond of 1.41 Å. At a charge of −1, one F atom nearby moves 2.9 Å, into the empty site, and then has 1 F at 1.77 Å, while 2 other F atoms move 1.5 Å, and 4 atoms have between them formed 2 F–F bonds of 1.64 to 1.66 Å. At a charge of +1, one F atom nearby moves 1.6 Å, and then has 1 F at 1.44 Å, while 4 other F atoms move 1.0 to 1.5 Å, and 6 atoms have between them formed 3 F–F bonds of 1.41 to 1.59 Å.", "Formation energy, not settled: 4.59 eV with the Fermi level in mid-gap (5.57 eV at the valence-band top and −7.18 eV at the conduction-band bottom), under the conditions of growth that favour the defect most, with a chemical potential, counted from the element at 0 K, of −16.28 eV for Ta, in equilibrium with F₂ gas at 1000 K and 1 bar and solid SrF₂ from the Materials Project. Under the conditions that favour it least, it costs 16.28 eV more. Where the energy is below zero, the defect would form until it had moved the Fermi level.", "At a charge of −2 the defect can capture an electron from the conduction-band bottom, which frees 4.22 eV. Its luminescence isn't settled, since its levels aren't, so these numbers are only for information. The atoms then move, by 4.7 amu^½ Å in mass-weighted distance, and give 1.38 eV to phonons, so the emission peaks at 2.84 eV. Of that relaxation, 0.57 eV is the correction for the cell's size, mostly for the ions' polarisation beyond it. The motion and its forces are only those within the cell. By the forces that set off that motion, the phonons' mean energy is 36 meV, and so the Huang–Rhys factor is 38. That makes the band 0.53 eV wide at half its height in the cold, and 0.68 eV at 300 K. The two states' parabolas cross 1.5 eV up, which is the classical barrier to capture without light. Any error in HSE06's gap passes into these energies.", "At a charge of +1, 0, −1, −3, −4 and −5 at least one starting structure didn't settle, or rearranged the whole cell, and is left out. At a charge of −3 or above, the vacancy's holes can bond the anions around it in many ways. So further starting structures brought those anions together, or moved one towards the empty site. The most promising new structures, if any, were also relaxed in r²SCAN, and count where it finds them clearly lower. A still lower one isn't ruled out.", "These further numbers aren't settled. States at a charge of −3, −4 and −5 aren't counted, since the whole cell rearranged. If they are counted, then by r²SCAN's own states, at +1, 0, −1, −2, −3, −4 and −5, (−1/−3) lies 3.19 eV above the valence-band top, (−3/−5) lies 3.89 eV above the valence-band top and the uncounted state at a charge of −4 misses being stable by 1.14 eV. The formation energy in mid-gap is then 3.89 eV, under the conditions of growth that favour the defect most."]}, "run_times": {"this_property": ["Our DFT code, r²SCAN single point (18 atoms, 40 k-points): 8 s on 4 vCPUs (AMD EPYC).", "Our DFT code, HSE06 single point with band energies (18 atoms, 24 k-points, bands at 2 k-points): 48 s on 16 vCPUs (AMD EPYC).", "Our DFT code, r²SCAN single point with band energies (18 atoms, 72 k-points, bands at 4 k-points): 11 s on 4 vCPUs (AMD EPYC).", "Our DFT code, r²SCAN DFPT Γ-point phonons, permittivity and Born charges with their ground state (18 atoms, 40 k-points, further k-points of its own for the field's response): 30 s on 16 vCPUs (AMD EPYC).", "pydefect, finite-size charge corrections, 45 runs: 2 to 3 s each on 4 vCPUs, summing to 1.9 min.", "Its runs, timed or not, include those on the perfect crystal, and any on an element, but not those behind its hull of competing phases."]}}